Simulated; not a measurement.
{"formula": "ZrAg2Au", "space_group": "I-4m2", "property": "relaxed structure and formation energy", "method": {"name": "r²SCAN", "program": "our DFT code", "known_error": "On alloys and other crystals with few anions or none in our tests, it missed measured formation enthalpies by 0.05 eV per atom and volumes by 1.5% on average. Its competing phases and elements may have used any of our builds. Put on one zero, their energies agreed within 0.13 meV per atom in nine of ten, but about one magnetic run in fifty ended in another state."}, "notes": ["A learned potential took the relaxation's first steps, and DFT finished it. No distortion of lower symmetry was looked for, except any that an order of spins or orbitals brings, so the crystal may be unstable against one.", "The values with spin–orbit coupling rest on a further run, with no atom moved. All the others leave it out. In our tests on six compounds, our DFT code and VASP differed by 0.01 eV per atom on average in the coupling's effect on the formation energy.", "The hull is built from a list of measured and predicted phases of these elements, in the same method. Most of those were relaxed by a learned potential and then loosely by DFT, which in a few left the potential's cell as it was.", "In our tests the cohesive energies of 22 transition metals missed by 0.4 eV per atom on average, and a compound carries its elements' errors in proportion.", "The states at the Fermi level are averaged over about 0.1 eV.", "A label such as Ag1 counts that element's sites, in the structure's order.", "The formation energy is relative to ω-Zr (lower in r²SCAN than its usual form), fcc Ag and fcc Au.", "Our list of phases has no other structure of this formula, so none was compared."], "values": {"formation_energy_eV_per_atom": -0.218, "energy_above_hull_meV_per_atom": 82, "cohesive_energy_eV_per_atom": 3.93, "band_gap_eV": 0.0, "states_at_fermi_level_per_eV_per_atom": 0.61, "unenhanced_sommerfeld_coefficient_mJ_per_K2_per_mol_of_atoms": 1.43, "density_g_per_cm3": 11.41, "volume_Å3_per_atom": 18.33, "magnetic_order": "none", "formation_energy_with_spin_orbit_eV_per_atom": -0.233, "band_gap_with_spin_orbit_eV": 0.0, "states_at_fermi_level_with_spin_orbit_per_eV_per_atom": 0.6, "dimensions_of_bonding": 3, "is_polar": false, "nearest_neighbours_Å": {"Ag–Ag": 2.9, "Zr–Ag": 2.9, "Zr–Au": 2.9}, "neighbours": {"Zr": "8 Ag (4 at 2.90 and 4 at 3.14 Å) and 4 Au at 2.90 Å [cuboctahedron]", "Ag1": "4 Ag at 2.90 Å, 4 Au at 2.90 Å and 4 Zr at 3.14 Å [cuboctahedron]", "Ag2": "4 Zr at 2.90 Å, 4 Ag at 2.90 Å and 4 Au at 3.14 Å [cuboctahedron]", "Au": "4 Zr at 2.90 Å and 8 Ag (4 at 2.90 and 4 at 3.14 Å) [cuboctahedron]"}, "lowest_mixture_of_other_formulas": [{"formula": "ZrAu", "space_group": "P4/nmm", "share_of_atoms": 0.5, "formation_energy_eV_per_atom": -0.599, "structure_is_by_analogy": true}, {"formula": "Ag", "share_of_atoms": 0.5}], "energy_above_that_mixture_meV_per_atom": 82}, "structure": {"cell": {"a": 4.434, "c": 7.458}, "sites": [["Zr", "2a", 0, 0, 0], ["Ag", "2b", 0, 0, 0.5], ["Ag", "2c", 0, 0.5, 0.25], ["Au", "2d", 0, 0.5, 0.75]], "relaxed_in": "r²SCAN", "before_relaxation": {"source": "a calculated one from the Alexandria database", "space_group": "I-4m2", "cell": {"a": 4.465, "c": 7.56}, "sites": [["Zr", "2a", 0, 0, 0], ["Ag", "2b", 0, 0, 0.5], ["Ag", "2c", 0, 0.5, 0.25], ["Au", "2d", 0, 0.5, 0.75]]}}, "notes_on_the_results": {"notes": ["No lower state came from starting with parallel or opposed spins."]}, "run_times": {"relaxation_and_ground_state": ["The learned potential PET-MAD, first guess at the structure, which DFT may not use (4 atoms): 13 s on 4 vCPUs (AMD EPYC).", "Our DFT code, r²SCAN single point, 8 runs: from 4 s (4 atoms, 432 k-points, light settings) to 24 s (8 atoms, 216 k-points, spin-polarised, light settings) on 4 vCPUs, summing to 73 s.", "Our DFT code, r²SCAN single point (8 atoms, 256 k-points, spin-polarised, light settings): 9 s on 16 vCPUs (AMD EPYC).", "Our DFT code, r²SCAN relaxation (4 atoms, 600 k-points, 6 steps): 14 s on 4 vCPUs (Intel Xeon).", "Our DFT code, r²SCAN relaxation (4 atoms, 15×15×15 k-mesh, 6 steps): 16 s on 16 vCPUs (Intel Xeon).", "Our DFT code, r²SCAN single point with band energies (4 atoms, 600 k-points, bands at 307 k-points): 20 s on 4 vCPUs (Intel Xeon).", "Our DFT code, r²SCAN single point with density of states (4 atoms, 2,025 k-points): 23 s on 4 vCPUs (AMD EPYC).", "Our DFT code, r²SCAN+SOC single point with density of states (4 atoms, 2,025 k-points): 21 s on 16 vCPUs (Intel Xeon).", "Together these used 22 vCPU-minutes."]}}